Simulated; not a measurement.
{"formula": "Sc5Pt3", "space_group": "P4/ncc", "property": "Bader charges", "method": {"name": "r²SCAN, with Bader's analysis of the density", "program": "our DFT code", "known_error": "In our tests on over 100 crystals, our DFT code's and VASP's mean charges of an element differed by 0.01 e in the median, and by about 0.3 e at most, in perchlorates, where our DFT code's match a calculation with all the electrons."}, "notes": ["Sites are numbered by element in the order of the structure's list, and are given only where an element's atoms differ by 0.05 e or more.", "A Bader charge is not an oxidation state: in a salt it's usually smaller, and in an alloy it also counts how the atoms share the space.", "Our own script averages the atoms' charges, and gives any maximum of the density on a bond between two like atoms of a non-metal or metalloid to those atoms.", "Electrons between the atoms, as in an electride, count as an atom's unless the density has a maximum there.", "The values leave out spin–orbit coupling."], "caution": "The crystal's structure or ground state is in some doubt; see the notes after the results.", "values": {"mean_charges_e": {"Sc": 1.53, "Pt": -2.56}, "charges_of_unlike_sites_e": {"Sc1": 1.4, "Sc2": 1.57, "Pt1": -2.1, "Pt2": -2.79}, "mean_basin_volumes_Å3": {"Sc": 11.9, "Pt": 33.4}}, "structure": {"origin_choice": 2, "cell": {"a": 10.479, "c": 5.811}, "sites": [["Sc", "4b", 0.75, 0.25, 0], ["Sc", "16g", 0.0389, 0.1637, 0.137], ["Pt", "4c", 0.25, 0.25, 0.3932], ["Pt", "8f", 0.0943, 0.9057, 0.25]], "relaxed_in": "r²SCAN", "starting_structure": "a calculated one from the Alexandria database"}, "ground_state": {"method": "r²SCAN", "program": "our DFT code", "energy_above_hull_meV_per_atom": 22, "magnetic_order": "ferromagnetic", "kind_of_order_is_decided_in_this_method": false}, "notes_on_the_results": {"notes": ["The remaining notes are on the crystal's structure and ground state.", "DFT often gives a metal weak moments that the real one lacks, so this one's may not be real.", "The moments vanish in a run with spin–orbit coupling, so the magnetic order that is given may exist only without it."]}, "run_times": {"this_property": ["Our DFT code, r²SCAN single point with Bader charges (32 atoms, 160 k-points, spin-polarised): 3.1 min on 16 vCPUs (Intel Xeon)."]}}